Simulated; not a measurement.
{"material": "amorphous Sb₃₉Ge₂₈Se₃₃", "family": "infrared chalcogenide glasses", "design": {"base": "Sb", "second": "Ge", "second_percent": 28, "third": "Se", "third_percent": 33, "fourth": null, "fourth_percent": 0}, "nominal_atomic_percent": {"Ge": 28.0, "Sb": 39.0, "Se": 33.0}, "method": "One cell of this glass, which learned potentials quenched from the melt and DFT then relaxed. One cell's values scatter about the glass's. The melts were cooled under a load, which was chosen to bring six trial glasses near their measured densities. So fast a quench leaves more disorder than a real glass has, and the composition may really crystallise or unmix. VASP then calculated the cells in r²SCAN+rVV10 at one k-point, without spin. A cell counts as relaxed if no force is over 0.15 eV/Å. A learned potential proposes how the ions follow a strain or a field, and directions in which it slides are pinned. That can leave one cell's modulus a fifth too high. The moduli are Voigt's averages, an upper bound. Neighbours are counted within 0.4 Å of the sum of their covalent radii but not across four-membered rings, and their means are over the atoms. The mean bond length averages each kind of bond's median. The formation energy is from the elements' crystals and molecules, whose runs had their own cutoff and k-meshes, with no correction. The electrons' responses are plain r²SCAN's. The spectrum is of independent electrons on a finer mesh, with the empty bands raised by HSE06's shift. Tauc's line is fitted where α is 100,000 to 400,000 per cm. The index is at 1550 nm, from that spectrum alone. The index leaves out the defects' absorption, below the Tauc gap or under 0.25 eV in r²SCAN. A nearly gapless cell's index can be a fifth from the others'.", "check_against_measurements": {"summary": "Against measurements on chalcogenide films and glasses, this method's mean error, and its root-mean-square error in a change, were: density 3% low and 4% (32 cases, and 1 with no value); Young's modulus 14% low and 20% (32 cases); index 7% high and 11% (18 cases); dielectric constant κ 4% high and 24% (8 cases, and 2 with no value); Tauc gap 22% low and 29% (27 cases). Over amorphous materials of all sorts, they were 1% high and 2% for 50 bond lengths, and 1% high and 13% for 53 coordination numbers. Between like materials the Tauc gap did no better than predicting no change. There were too few cases to judge dielectric constant κ. No formation energy or thermal conductivity was compared.", "properties": {"density": {"bar": "met", "least_change_taken_as_resolved": "10%"}, "Young's modulus": {"bar": "missed, with an error in a change of 20%, against a bar of 13% and 44% for predicting no change", "least_change_taken_as_resolved": "22%"}, "refractive index": {"bar": "missed, with an error in a change of 11%, against a bar of 3.5% and 22% for predicting no change", "least_change_taken_as_resolved": "13%"}, "mean bond length": {"bar": "missed, with an error in a change of 2.7% among films, against a bar of 2% and 22% for predicting no change", "least_change_taken_as_resolved": "4%"}, "mean coordination number": {"bar": "missed, with an error in a change of 13% (15% among films), against a bar of 10% and 69% for predicting no change", "least_change_taken_as_resolved": "17%"}}, "failed": {"Tauc gap, between like materials": "an error in a change of 29%, against a bar of 9% and 24% for predicting no change"}}, "atoms_in_the_cell": {"Ge": 29, "Sb": 40, "Se": 34}, "density_g_per_cm3": 5.431, "youngs_modulus_gpa": 30.776, "mean_coordination": 3.049, "mean_bond_length_angstrom": 2.644, "formation_energy_ev_per_atom": -0.018, "bulk_modulus_gpa": 23.525, "shear_modulus_gpa": 12.003, "failures": [], "structure_from_the_learned_potential": {"cubic_cell_side_angstrom": 14.308, "positions_angstrom": {"Ge": [[7.518, 2.791, 11.748], [9.593, 3.485, 10.649], [11.283, 6.467, 8.921], [1.401, 8.283, 13.176], [13.07, 12.278, 4.944], [0.533, 11.217, 10.044], [13.828, 7.726, 11.68], [10.17, 5.338, 4.56], [1.114, 14.29, 7.054], [12.946, 9.857, 10.926], [13.895, 12.598, 8.252], [12.376, 0.784, 0.468], [11.322, 3.016, 12.311], [4.464, 8.948, 5.866], [4.964, 13.098, 6.389], [1.808, 0.443, 0.27], [7.931, 8.739, 3.574], [10.324, 11.878, 8.474], [9.734, 6.44, 6.803], [4.03, 0.892, 11.208], [13.324, 4.394, 12.044], [6.35, 10.551, 2.799], [3.332, 9.238, 1.747], [5.563, 13.913, 14.148], [6.215, 1.783, 7.873], [2.81, 11.679, 13.13], [14.143, 0.888, 3.384], [5.718, 2.365, 10.177], [12.771, 3.56, 6.261]], "Sb": [[1.553, 1.31, 10.231], [0.143, 5.074, 3.966], [12.828, 6.43, 13.825], [1.109, 8.209, 2.936], [4.602, 4.326, 0.326], [6.906, 8.036, 9.536], [7.501, 12.947, 2.613], [1.888, 7.341, 7.826], [10.495, 3.935, 0.384], [2.224, 3.52, 8.403], [3.706, 0.383, 3.522], [11.91, 8.698, 4.739], [11.628, 11.035, 2.976], [5.876, 10.651, 0.159], [5.728, 6.791, 11.853], [9.256, 11.732, 4.456], [6.94, 8.061, 14.199], [3.882, 1.926, 6.608], [13.864, 5.782, 9.849], [1.191, 6.334, 0.711], [2.838, 5.14, 12.421], [12.518, 9.463, 0.395], [4.355, 4.633, 9.964], [11.039, 9.234, 9.167], [1.071, 2.87, 12.665], [4.628, 6.519, 7.573], [9.944, 1.917, 8.533], [9.653, 13.675, 6.457], [9.43, 8.964, 1.354], [9.275, 9.013, 5.958], [6.472, 6.532, 4.061], [8.122, 3.046, 6.469], [5.514, 10.58, 9.483], [7.195, 4.777, 13.447], [8.671, 1.698, 0.879], [8.639, 11.53, 0.259], [2.672, 9.626, 9.445], [4.971, 6.971, 1.636], [8.98, 9.505, 11.157], [5.828, 2.369, 3.132]], "Se": [[12.831, 2.991, 1.225], [5.934, 10.685, 6.886], [3.375, 9.312, 12.133], [7.5, 0.984, 4.53], [0.736, 10.2, 0.239], [10.489, 0.053, 1.692], [4.827, 12.986, 11.871], [12.093, 0.743, 12.449], [8.2, 0.74, 12.771], [8.513, 11.856, 10.171], [3.153, 13.248, 8.093], [3.497, 13.076, 1.369], [4.151, 10.461, 3.801], [6.738, 13.78, 8.019], [13.174, 10.78, 6.81], [12.422, 2.787, 8.448], [11.137, 3.118, 4.604], [4.747, 3.836, 5.021], [1.943, 1.986, 2.291], [8.23, 4.789, 3.192], [1.033, 13.196, 4.683], [4.278, 1.683, 13.511], [1.033, 12.726, 11.785], [0.573, 2.829, 5.393], [9.775, 5.888, 10.738], [2.345, 6.323, 4.361], [11.365, 6.765, 3.031], [12.109, 0.003, 5.732], [11.757, 10.944, 12.725], [2.246, 9.657, 6.556], [7.711, 5.471, 7.56], [13.268, 5.889, 6.199], [13.952, 13.512, 1.234], [12.002, 13.188, 9.618]]}}, "structure_relaxed_by_dft": {"cubic_cell_side_angstrom": 14.349, "positions_angstrom": {"Ge": [[7.473, 2.917, 11.797], [9.558, 3.6, 10.704], [11.356, 6.51, 9.131], [1.384, 8.44, 13.2], [13.066, 12.237, 4.895], [0.894, 11.05, 9.905], [13.897, 7.782, 11.598], [10.088, 5.251, 4.627], [1.252, 14.228, 6.926], [13.14, 9.911, 10.687], [14.189, 12.51, 8.197], [12.347, 0.827, 0.444], [11.333, 3.05, 12.284], [4.711, 8.926, 5.859], [5.166, 13.001, 6.369], [1.736, 0.374, 0.176], [7.942, 8.728, 3.649], [10.519, 12.058, 8.641], [9.847, 6.293, 6.96], [4.04, 0.963, 11.213], [13.319, 4.502, 12.113], [6.421, 10.615, 2.832], [3.445, 9.411, 1.816], [5.669, 14.206, 14.203], [6.233, 1.745, 7.891], [3.058, 11.842, 13.099], [14.123, 0.873, 3.373], [5.72, 2.449, 10.165], [12.662, 3.394, 6.22]], "Sb": [[1.535, 1.314, 10.261], [14.248, 5.094, 3.937], [12.788, 6.708, 13.802], [0.953, 8.663, 2.619], [4.399, 4.399, 0.244], [7.144, 8.233, 9.766], [7.668, 12.936, 2.702], [1.963, 6.87, 7.03], [10.549, 4.037, 0.31], [2.242, 3.453, 8.401], [3.643, 0.388, 3.446], [11.971, 8.661, 4.789], [11.345, 11.05, 3.142], [6.009, 10.847, 0.169], [5.763, 6.9, 11.899], [9.088, 11.723, 4.846], [6.749, 8.144, 14.33], [3.845, 1.824, 6.632], [13.906, 5.778, 9.815], [1.057, 6.437, 0.709], [2.64, 5.317, 12.396], [12.462, 9.723, 0.251], [4.294, 4.718, 9.933], [11.105, 9.299, 9.006], [1.041, 2.912, 12.644], [4.789, 6.411, 7.55], [9.765, 1.907, 8.667], [9.758, 13.819, 6.649], [9.293, 8.502, 1.309], [9.403, 8.83, 6.108], [6.359, 6.59, 4.19], [8.105, 3.076, 6.505], [5.382, 10.552, 9.615], [7.077, 4.863, 13.546], [8.693, 1.888, 1.018], [8.913, 11.312, 0.505], [2.838, 9.121, 9.537], [4.819, 6.993, 1.789], [9.258, 9.652, 11.229], [5.741, 2.395, 3.133]], "Se": [[12.851, 3.061, 1.163], [6.115, 10.632, 7.059], [3.477, 9.446, 12.268], [7.351, 0.96, 4.53], [0.664, 10.334, 0.381], [10.46, 0.183, 1.745], [5.025, 13.156, 11.933], [11.975, 0.733, 12.474], [8.045, 0.872, 12.962], [8.826, 12.086, 10.408], [3.239, 13.106, 7.972], [3.44, 13.146, 1.328], [4.213, 10.577, 3.882], [6.836, 13.787, 8.093], [13.279, 10.769, 6.773], [12.324, 2.443, 8.335], [11.049, 3.03, 4.511], [4.649, 3.799, 5.081], [1.884, 1.971, 2.249], [8.157, 4.866, 3.212], [0.992, 13.166, 4.563], [4.12, 1.773, 13.51], [1.201, 12.58, 11.709], [0.471, 2.805, 5.322], [9.841, 5.998, 10.96], [2.08, 6.451, 4.381], [11.423, 6.663, 3.143], [12.187, 14.264, 5.725], [12.082, 11.136, 12.481], [2.437, 9.477, 6.699], [7.767, 5.422, 7.77], [13.148, 5.737, 6.294], [13.913, 13.56, 1.182], [12.385, 13.255, 9.626]]}}, "run_times": ["melt and quench on a learned NEP in LAMMPS, and an anneal on PET-MAD-S 1.6, 6 runs (97 to 103 atoms): 1,210 to 2,367 s each on 4 vCPUs (AMD EPYC).", "r²SCAN+rVV10 relaxation in VASP, 6 runs (97 to 103 atoms): 770 to 1,383 s each on 16 vCPUs (AMD EPYC).", "r²SCAN response to a field in VASP, 3 runs (97 to 103 atoms): 2,400 to 4,786 s each on 16 vCPUs (AMD EPYC).", "r²SCAN+rVV10 force constants in VASP, 3 runs (97 to 103 atoms): 568 to 694 s each on 16 vCPUs (AMD EPYC).", "r²SCAN+rVV10 elastic constants in VASP, 6 runs (97 to 103 atoms): 624 to 983 s each on 16 vCPUs (AMD EPYC, Intel Xeon).", "HSE06 levels in VASP, 4 runs (97 to 103 atoms): 136 to 222 s each on 16 vCPUs (AMD EPYC).", "r²SCAN optical spectrum in VASP, 4 runs (97 to 103 atoms): 350 to 699 s each on 16 vCPUs (AMD EPYC).", "r²SCAN response to a field in VASP, with no result: 86 s on 16 vCPUs (AMD EPYC)."]}